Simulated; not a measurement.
{"material": "amorphous SiO₂/largely crystalline HfO₂ with an oxide layer of 75% Ca and 25% Li", "family": "dipole layers between amorphous silica and largely crystalline hafnia", "design": {"dopant": "Ca", "codopant": "Li", "share": 25}, "added_cations_1e14_per_cm2": {"Ca": 5.44, "Li": 1.81}, "method": "Learned potentials made this structure. NEP89 quenched the two films, and PET-MAD relaxed them, and then, with every mass set to 25 u, melted the middle of the stack at 5000 K, held it at 3200 K for 4.5 ps, cooled it to 1400 K in 9 ps and then to 100 K, and relaxed it. r²SCAN at 500 eV (PAW, Γ point, dipole correction) then relaxed it for up to 12 steps, towards 0.12 eV/Å. Atoms tagged 0 stayed where the potentials put them, and those tagged 2 moved as one body. The undoped stacks' and crystalline oxides' values were calculated beforehand in the DFT code, with the same PAW files. A threshold shift is the vacuum step of a blank, which is the same stack with a layer of HfO₂, less this stack's.", "check_against_measurements": "This method missed its check: for six elements, differences between mean shifts were 0.32 V off, where 0.25 was allowed and predicting no change gives 0.44. That supports a large change's direction, and not its size. The other quantities are unchecked. No measured shift was compared for Ca. No measured shift was compared for Li.", "limits": "There is no silicon channel, gate metal or fixed charge, and the layer was put at the interface by hand. The potentials have no explicit long-range electrostatics. PET-MAD's energies favour large dipoles more than r²SCAN's do, so it probably exaggerates differences between layers. The slab's free faces can set its gap. The melt's height is fixed by an assumed volume for each oxide, which the added thickness mostly repeats.", "note": "This is one small glass. Its step scatters from glass to glass by 0.6 to 1.2 V, depending on the layer, so only the mean of many is a prediction. A state's shares are as the DFT code divides it among the atoms, and another division would give other shares.", "zero_of_the_shifts": "The blank only adds HfO₂ to HfO₂, which should shift nothing, yet its vacuum step lies 0.26 ± 0.05 V from that of the stack with no layer, for an unknown cause. So the zero of these shifts is unsure by about that much, and those from the blank were mostly more negative than the measured ones.", "threshold_shift_of_all_cells_V": {"mean": -0.834, "standard_error": 0.082, "cells": 124, "mean_from_the_stack_with_no_layer": -0.563}, "r2SCAN": {"vacuum_step_hafnia_less_silica_eV": -0.888, "slab_gap_eV": 3.857, "highest_filled_state_shares": {"O": 0.94, "Si": 0.05, "Hf": 0.0, "Ca": 0.01, "Li": 0.0}, "lowest_empty_state_shares": {"O": 0.39, "Si": 0.0, "Hf": 0.61, "Ca": 0.0, "Li": 0.0}, "threshold_shift_V": -0.378, "largest_force_left_eV_per_angstrom": 0.078, "dopants": {"Ca": {"effective_coordination_number": 5.44, "oxygen_bond_angstrom": 2.358, "share_of_its_oxygens_on_Si": 0.69, "share_of_its_oxygens_on_Hf": 0.54}, "Li": {"effective_coordination_number": 3.23, "oxygen_bond_angstrom": 1.962, "share_of_its_oxygens_on_Si": 0.43, "share_of_its_oxygens_on_Hf": 0.57}}, "Si_O_Si_bridges": 39, "oxygens_on_one_Si": 18, "O_O_bonds": 0}, "structure_from_the_learned_potentials": {"cell_angstrom": [10.5, 10.5, 28.0], "elements": "O O Si O O O O O O Si Si O Si Si Si O O O Si O O O Si O O O Si Si O O Si O O O Si O Si O O Si O O O O O Si O Si O Si Si O O Si Si Si O O O O O Si O O O O Si Si O O O O Hf O O Hf Hf O O Hf O O O Hf O O O O O O O O O Hf O O O Hf Hf O O Hf O Hf O O Hf O Hf O Hf O O O Hf O Hf Hf O O O O O Hf Hf O Hf Hf Hf Hf O O O O O O Hf O O O O Hf O O O O O Ca Li Ca O O Li O O Ca Ca Ca Ca", "tags": "011110111000001011111011111000010110111000100010011000110110111011010101211221211111222112112222112221111222212121111222221121121111112211222222111111111111111", "positions_angstrom": [[4.499, 5.243, 7.992], [1.992, 3.197, 9.766], [5.921, 3.724, 14.041], [6.566, 7.153, 12.193], [1.742, 8.754, 11.321], [5.368, 9.921, 7.822], [9.684, 3.213, 15.59], [0.328, 0.762, 12.06], [0.249, 5.16, 10.414], [0.792, 3.009, 8.643], [7.914, 2.068, 6.368], [8.447, 5.785, 8.502], [2.76, 0.124, 5.628], [0.438, 2.083, 5.858], [9.249, 5.965, 9.999], [2.792, 8.955, 5.215], [4.9, 7.643, 15.212], [9.648, 7.438, 10.446], [1.845, 4.638, 10.546], [8.13, 5.302, 11.02], [10.477, 8.972, 13.488], [0.823, 3.657, 5.473], [3.18, 9.43, 11.161], [6.14, 1.052, 9.84], [6.698, 9.099, 10.515], [8.612, 0.549, 10.758], [2.054, 4.595, 13.713], [3.788, 9.513, 8.016], [1.086, 4.467, 7.924], [6.609, 2.054, 5.363], [2.963, 7.455, 6.046], [5.447, 6.684, 9.837], [4.731, 3.863, 5.738], [6.019, 4.648, 12.686], [4.466, 5.347, 9.598], [4.02, 1.155, 5.21], [3.504, 6.821, 15.462], [2.888, 5.757, 10.009], [4.376, 8.307, 11.588], [8.201, 5.135, 7.045], [9.337, 1.757, 5.615], [6.716, 5.608, 6.476], [2.976, 5.882, 14.192], [8.079, 3.522, 7.072], [2.84, 0.066, 7.247], [6.01, 0.874, 8.238], [4.865, 4.013, 10.307], [5.057, 2.26, 5.896], [9.622, 5.495, 6.274], [9.757, 1.673, 11.16], [7.028, 0.161, 10.954], [3.342, 8.028, 7.523], [1.396, 0.926, 5.168], [5.08, 5.308, 6.463], [9.174, 9.15, 14.598], [7.226, 5.672, 12.314], [7.493, 1.018, 7.559], [3.6, 0.186, 12.057], [3.563, 5.76, 16.791], [1.676, 6.366, 6.062], [2.278, 4.336, 12.1], [5.774, 7.809, 10.917], [10.172, 2.343, 9.703], [4.261, 6.503, 5.665], [3.473, 9.712, 9.574], [8.226, 5.687, 13.615], [0.707, 5.04, 6.412], [0.467, 0.113, 13.581], [0.707, 1.94, 7.44], [2.29, 3.31, 14.652], [5.08, 1.998, 7.509], [6.466, 0.585, 12.37], [8.963, 4.807, 21.293], [5.368, 5.37, 18.94], [0.341, 10.146, 17.224], [3.711, 2.22, 22.399], [7.211, 2.221, 22.401], [2.015, 5.11, 19.149], [5.46, 6.17, 22.774], [3.519, 1.491, 15.093], [3.941, 2.686, 16.759], [0.498, 5.107, 13.71], [9.089, 7.544, 18.685], [2.042, 9.131, 17.334], [0.207, 8.944, 21.017], [8.964, 3.365, 22.823], [3.711, 8.943, 21.014], [3.977, 8.3, 18.014], [5.432, 10.418, 18.954], [3.715, 6.221, 20.815], [7.126, 2.725, 17.078], [9.206, 2.288, 18.471], [7.205, 8.942, 21.016], [8.956, 10.056, 21.3], [7.209, 6.223, 20.815], [8.956, 0.921, 22.773], [1.787, 2.245, 18.408], [0.127, 6.288, 18.739], [5.459, 10.059, 21.303], [7.215, 3.693, 21.007], [1.96, 3.362, 22.816], [0.216, 0.922, 18.722], [5.378, 2.494, 18.87], [5.548, 3.944, 17.324], [8.904, 4.991, 19.209], [0.211, 6.224, 20.814], [5.464, 4.809, 21.292], [5.46, 0.924, 22.78], [0.208, 7.466, 22.403], [3.4, 0.183, 16.975], [3.709, 7.467, 22.403], [4.797, 2.55, 13.826], [8.955, 8.611, 22.828], [2.346, 7.928, 15.749], [8.914, 3.879, 17.307], [1.645, 7.573, 18.551], [7.382, 6.551, 18.717], [0.209, 2.22, 22.397], [1.959, 6.167, 22.77], [3.713, 3.691, 21.005], [1.959, 0.921, 22.77], [0.207, 0.972, 20.814], [7.401, 5.301, 17.124], [7.241, 1.205, 18.616], [7.206, 7.467, 22.404], [7.402, 3.078, 14.147], [9.29, 3.927, 13.831], [1.959, 10.054, 21.298], [5.396, 9.472, 17.066], [3.501, 6.498, 18.721], [6.59, 7.892, 17.499], [8.883, 10.402, 19.221], [2.059, 10.306, 19.219], [7.174, 0.028, 17.023], [3.717, 0.972, 20.816], [1.959, 8.61, 22.826], [3.621, 1.388, 18.655], [9.382, 2.837, 12.194], [7.206, 0.973, 20.817], [0.211, 3.692, 21.003], [5.456, 8.614, 22.832], [1.963, 4.806, 21.292], [8.96, 6.169, 22.772], [5.462, 3.367, 22.818], [5.59, 4.574, 15.359], [9.286, 8.172, 15.832], [0.022, 5.145, 17.149], [7.314, 0.965, 14.869], [0.059, 9.07, 10.428], [1.918, 3.963, 16.914], [5.1, 0.164, 15.216], [9.6, 0.326, 14.555], [9.0, 9.11, 17.548], [7.612, 9.122, 14.168], [1.829, 0.503, 14.355], [5.366, 9.312, 13.462], [0.642, 7.128, 12.327], [4.621, 2.165, 11.465], [7.207, 6.977, 15.409]]}, "structure_after_r2SCAN": {"cell_angstrom": [10.5, 10.5, 28.0], "elements": "O O Si O O O O O O Si Si O Si Si Si O O O Si O O O Si O O O Si Si O O Si O O O Si O Si O O Si O O O O O Si O Si O Si Si O O Si Si Si O O O O O Si O O O O Si Si O O O O Hf O O Hf Hf O O Hf O O O Hf O O O O O O O O O Hf O O O Hf Hf O O Hf O Hf O O Hf O Hf O Hf O O O Hf O Hf Hf O O O O O Hf Hf O Hf Hf Hf Hf O O O O O O Hf O O O O Hf O O O O O Ca Li Ca O O Li O O Ca Ca Ca Ca", "tags": "011110111000001011111011111000010110111000100010011000110110111011010101211221211111222112112222112221111222212121111222221121121111112211222222111111111111111", "positions_angstrom": [[4.499, 5.243, 7.992], [1.936, 3.246, 9.801], [5.592, 4.038, 13.891], [6.473, 7.386, 12.142], [1.541, 8.871, 11.205], [5.368, 9.921, 7.822], [9.398, 3.548, 15.531], [0.209, 0.962, 11.945], [0.144, 5.232, 10.323], [0.792, 3.009, 8.643], [7.914, 2.068, 6.368], [8.447, 5.785, 8.502], [2.76, 0.124, 5.628], [0.438, 2.083, 5.858], [9.17, 6.033, 9.991], [2.792, 8.955, 5.215], [4.503, 7.978, 14.957], [9.522, 7.524, 10.417], [1.738, 4.764, 10.46], [8.023, 5.433, 11.027], [10.193, 9.255, 13.405], [0.823, 3.657, 5.473], [2.997, 9.5, 11.103], [6.038, 1.193, 9.805], [6.461, 9.301, 10.547], [8.448, 0.668, 10.756], [1.764, 4.88, 13.558], [3.788, 9.513, 8.016], [1.086, 4.467, 7.924], [6.609, 2.054, 5.363], [2.963, 7.455, 6.046], [5.308, 6.826, 9.828], [4.731, 3.863, 5.738], [5.78, 4.968, 12.566], [4.373, 5.456, 9.577], [4.02, 1.155, 5.21], [3.09, 7.238, 15.248], [2.775, 5.853, 9.87], [4.163, 8.378, 11.588], [8.201, 5.135, 7.045], [9.337, 1.757, 5.615], [6.716, 5.608, 6.476], [2.534, 6.269, 14.005], [8.079, 3.522, 7.072], [2.84, 0.066, 7.247], [6.01, 0.874, 8.238], [4.745, 4.138, 10.323], [5.057, 2.26, 5.896], [9.622, 5.495, 6.274], [9.589, 1.82, 11.09], [6.86, 0.345, 10.972], [3.342, 8.028, 7.523], [1.396, 0.926, 5.168], [5.08, 5.308, 6.463], [8.845, 9.482, 14.446], [7.07, 5.892, 12.257], [7.493, 1.018, 7.559], [3.384, 0.273, 11.992], [3.128, 6.202, 16.587], [1.676, 6.366, 6.062], [2.147, 4.536, 12.018], [5.586, 7.967, 10.911], [10.081, 2.43, 9.641], [4.261, 6.503, 5.665], [3.432, 9.753, 9.551], [8.01, 5.912, 13.594], [0.707, 5.04, 6.412], [0.194, 0.381, 13.48], [0.707, 1.94, 7.44], [1.972, 3.633, 14.537], [5.08, 1.998, 7.509], [6.234, 0.877, 12.325], [8.463, 5.361, 21.066], [4.887, 5.89, 18.746], [-0.119, 10.648, 16.986], [3.211, 2.774, 22.171], [6.711, 2.775, 22.173], [1.509, 5.64, 18.923], [4.96, 6.724, 22.546], [3.162, 1.878, 14.978], [3.518, 3.127, 16.613], [0.191, 5.302, 13.486], [8.59, 8.062, 18.497], [1.585, 9.635, 17.071], [-0.293, 9.498, 20.79], [8.464, 3.919, 22.595], [3.211, 9.497, 20.787], [3.512, 8.786, 17.801], [4.959, 10.934, 18.762], [3.215, 6.775, 20.587], [6.681, 3.218, 16.925], [8.747, 2.812, 18.33], [6.706, 9.496, 20.788], [8.456, 10.61, 21.073], [6.709, 6.777, 20.587], [8.457, 1.475, 22.545], [1.322, 2.744, 18.197], [-0.36, 6.828, 18.502], [4.959, 10.613, 21.076], [6.716, 4.247, 20.779], [1.46, 3.916, 22.589], [-0.244, 1.421, 18.493], [4.914, 3.019, 18.711], [5.091, 4.43, 17.153], [8.427, 5.509, 18.982], [-0.288, 6.778, 20.586], [4.964, 5.363, 21.064], [4.96, 1.478, 22.552], [-0.292, 8.02, 22.176], [2.98, 0.664, 16.782], [3.21, 8.021, 22.176], [4.491, 2.846, 13.66], [8.455, 9.165, 22.6], [1.96, 8.381, 15.514], [8.458, 4.363, 17.131], [1.169, 8.086, 18.276], [6.908, 7.042, 18.499], [-0.29, 2.774, 22.17], [1.459, 6.721, 22.542], [3.214, 4.245, 20.777], [1.46, 1.475, 22.543], [-0.293, 1.526, 20.586], [6.93, 5.774, 16.92], [6.801, 1.72, 18.42], [6.706, 8.021, 22.177], [7.081, 3.396, 14.057], [9.009, 4.115, 13.729], [1.459, 10.608, 21.071], [4.976, 9.951, 16.919], [3.013, 6.997, 18.496], [6.133, 8.357, 17.252], [8.419, 10.916, 19.001], [1.576, 10.806, 18.98], [6.762, 0.502, 16.855], [3.217, 1.526, 20.588], [1.459, 9.164, 22.598], [3.167, 1.9, 18.456], [9.141, 2.958, 12.121], [6.707, 1.527, 20.589], [-0.288, 4.246, 20.775], [4.956, 9.168, 22.605], [1.463, 5.36, 21.064], [8.46, 6.723, 22.544], [4.962, 3.921, 22.59], [5.17, 4.916, 15.16], [8.92, 8.548, 15.714], [-0.463, 5.664, 16.926], [6.946, 1.261, 14.651], [-0.069, 9.119, 10.217], [1.416, 4.427, 16.718], [4.738, 0.514, 15.072], [9.271, 0.655, 14.344], [8.522, 9.623, 17.363], [7.298, 9.436, 13.98], [1.517, 0.796, 14.295], [5.0, 9.632, 13.355], [0.387, 7.377, 12.362], [4.383, 2.268, 11.345], [6.817, 7.361, 15.187]]}, "run_times": ["melt and quench of 2 cells with the learned potential PET-MAD, 64 runs (159 atoms): 1,928 to 5,851 s each on 4 vCPUs (AMD EPYC, Intel Xeon).", "r²SCAN relaxation, 124 runs (159 atoms): 124 to 1,254 s each on 16 vCPUs (AMD EPYC, Intel Xeon).", "HSE06 single point, 4 runs (159 atoms): 362 to 1,818 s each on 16 vCPUs (AMD EPYC, Intel Xeon)."]}